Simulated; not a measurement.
{"formula": "CsAg2Cl3", "space_group": "Immm", "property": "Bader charges", "method": {"name": "r²SCAN+rVV10, with Bader's analysis of the density", "program": "our DFT code", "known_error": "In our tests on over 100 crystals, our DFT code's and VASP's mean charges of an element differed by 0.01 e in the median, and by about 0.3 e at most, in perchlorates, where our DFT code's match a calculation with all the electrons."}, "notes": ["Sites are numbered by element in the order of the structure's list, and are given only where an element's atoms differ by 0.05 e or more.", "A Bader charge is not an oxidation state: in a salt it's usually smaller, and in an alloy it also counts how the atoms share the space.", "Our own script averages the atoms' charges, and gives any maximum of the density on a bond between two like atoms of a non-metal or metalloid to those atoms.", "The remaining notes are on the crystal's structure and ground state.", "r²SCAN+rVV10 puts Cu's and Ag's filled d levels too high, so such a compound's gap is typically 1 to 2 eV too narrow, and can close."], "values": {"mean_charges_e": {"Cs": 0.87, "Ag": 0.58, "Cl": -0.68}, "charges_of_unlike_sites_e": {"Cl1": -0.71, "Cl2": -0.66}, "mean_basin_volumes_Å3": {"Cs": 36.9, "Ag": 21.6, "Cl": 28.3}}, "structure": {"cell": {"a": 4.416, "b": 5.539, "c": 13.489}, "sites": [["Cs", "2a", 0, 0, 0], ["Ag", "4i", 0, 0, 0.3099], ["Cl", "2c", 0.5, 0.5, 0], ["Cl", "4j", 0.5, 0, 0.2042]], "relaxed_in": "r²SCAN+rVV10", "starting_structure": "a calculated one, made by putting other elements into a structure from the Materials Project or the Crystallography Open Database and relaxing it with the learned potential PET-OMat"}, "ground_state": {"method": "r²SCAN+rVV10", "program": "our DFT code", "energy_above_hull_meV_per_atom": 7, "magnetic_order": "none"}, "run_times": {"this_property": ["Our DFT code, r²SCAN+rVV10 single point with Bader charges (6 atoms, 240 k-points): 27 s on 4 vCPUs (Intel Xeon)."]}}